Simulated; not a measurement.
{"formula": "Sc3Au4Sn4", "space_group": "Immm", "property": "Mössbauer parameters", "of": {"nucleus": "119Sn"}, "method": {"name": "r²SCAN", "program": "dft", "known_error": "In our tests its isomer shifts missed 27 measured ones by 0.12 mm/s on average, and its splittings were typically a quarter off, and too large for tin(II)."}, "notes": ["The parameters are for atoms at rest. Velocities are for the γ ray of 23.87 keV. The splitting has the sign of eQVzz, for the excited level's tabulated quadrupole moment Q of −132 mb (Stone, IAEA, INDC(NDS)-0833, 2021). A site's number counts its element's sites in the structure's order.", "The isomer shift is against CaSnO₃ or SnO₂, from the density at the nucleus by a straight line that is fitted to the measured shifts of 27 sites. How well it ranks similar crystals hasn't been tested.", "Spin–orbit coupling is left out, which can move the gradients at and beside Au and Sn. In our tests it moved some heavy elements' by next to nothing, and Bi's in Bi₂Se₃ by over half."], "structure": {"cell": {"a": 4.358, "b": 7.109, "c": 15.419}, "sites": [["Sc", "2a", 0, 0, 0], ["Sc", "4j", 0.5, 0, 0.3734], ["Au", "8l", 0, 0.2902, 0.333], ["Sn", "4h", 0, 0.2, 0.5], ["Sn", "4i", 0, 0, 0.2155]], "relaxed_in": "r²SCAN", "starting_structure": "a guess, made by putting other elements into a known structure and scaling its cell"}, "values": {"sites": {"Sn1": {"isomer_shift_mm_per_s": 1.69, "quadrupole_splitting_mm_per_s": 0.57, "Vzz_1e21_V_per_m2": -6.35, "asymmetry": 0.73, "Vzz_axis": "along a"}, "Sn2": {"isomer_shift_mm_per_s": 1.61, "quadrupole_splitting_mm_per_s": -0.69, "Vzz_1e21_V_per_m2": 8.1, "asymmetry": 0.36, "Vzz_axis": "along b"}}, "mean_isomer_shift_mm_per_s": 1.65}, "ground_state": {"method": "r²SCAN", "program": "dft", "energy_above_hull_meV_per_atom": 234, "magnetic_order": "none"}, "notes_on_the_results": {"notes": ["By Löwdin's projections, Sn1's valence shell holds 1.44 s and 3.30 p electrons, of which the p orbital along the axis of Vzz holds 1.20 electrons, and the two across it 1.05 each on average; Sn2's valence shell holds 1.53 s and 3.35 p electrons, of which the p orbital along the axis of Vzz holds 1.04 electrons, and the two across it 1.15 each on average. These counts move charge from anions to cations, so they compare only between sites with like neighbours, and to about 0.03 electron. In our tests an imbalance of under 0.2 electron followed the gradient poorly. In a few test crystals an s electron was worth about +3.6 mm/s of shift, and a p electron −0.4."]}, "run_times": {"this_property": ["r²SCAN single point with electric field gradients, 2 runs (11 atoms): 11 s (432 k-points) and 13 s (960 k-points) on 16 vCPUs (AMD EPYC).", "r²SCAN single point (11 atoms, 432 k-points): 16 s on 16 vCPUs (Intel Xeon).", "Together these used 11 vCPU-minutes."]}}